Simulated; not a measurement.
{"formula": "Gd4UN5", "space_group": "I4/m", "property": "relaxed structure and formation energy", "method": {"name": "r²SCAN", "program": "dft", "known_error": "On compounds of Pa to Cm in our tests, with or without rVV10, it missed over 50 measured formation enthalpies by 0.07 to 0.08 eV per atom and 147 volumes by 2.2% on average. Its competing phases and elements may have used any of our builds. Put on one zero, their energies agreed within 0.13 meV per atom in nine of ten, but about one magnetic run in fifty ended in another state."}, "notes": ["A learned potential took the relaxation's first steps, and DFT finished it. No distortion of lower symmetry was looked for, except any that an order of spins or orbitals brings, so the crystal may be unstable against one.", "The values with spin–orbit coupling rest on a further run, with no atom moved and the spins started along c. All the others leave it out. With Pa to Cm we haven't tested the coupling's effect on the formation energy against measurement, and it can differ much between functionals and between programs.", "The hull is built from a list of measured and predicted phases of these elements, in the same method. Most of those were relaxed by a learned potential and then loosely by DFT, which in a few left the potential's cell as it was.", "In our tests the cohesive energies of Th to Cm missed by up to 1 eV per atom.", "The states at the Fermi level are averaged over about 0.1 eV.", "A label such as N1 counts that element's sites, in the structure's order.", "Our list of phases has no other structure of this formula, so none was compared.", "A partly filled 5f shell has several states in r²SCAN, and a calculation can end in one that is up to 0.1 eV per atom above the lowest, with another gap and another ranking of the magnetic orders. In our tests, r²SCAN's volumes for metals with moments on uranium ran from 4% too small to 7% too large. In our tests against measurement, r²SCAN bound U₂N₃ too strongly, by 0.12 to 0.15 eV per atom, though it had UN's formation energy right.", "The moments on uranium are the spins alone, without the orbital moment, which opposes the spin and is usually as large or larger. The real moments on uranium, and their order, may be quite different, and in many such metals they vanish.", "Uranium has no stable isotope, so this crystal is radioactive.", "r²SCAN can give a metal moments that are too large, or that the real one lacks, and can choose the wrong order."], "caution": "Some of these results are doubtful; see the notes after them.", "structure": {"cell": {"a": 7.809, "c": 4.966}, "sites": [["Gd", "8h", 0.1997, 0.4015, 0], ["U", "2a", 0, 0, 0], ["N", "2b", 0, 0, 0.5], ["N", "8h", 0.0934, 0.7171, 0]], "relaxed_in": "r²SCAN", "before_relaxation": {"source": "a guess, made by putting other elements into another crystal's structure, and relaxing or resizing it with learned potentials", "space_group": "I4/m", "cell": {"a": 7.821, "c": 4.957}, "sites": [["Gd", "8h", 0.1992, 0.4007, 0], ["U", "2a", 0, 0, 0], ["N", "2b", 0, 0, 0.5], ["N", "8h", 0.0932, 0.72, 0]]}}, "values": {"formation_energy_eV_per_atom": -1.762, "energy_above_hull_meV_per_atom": 6, "cohesive_energy_eV_per_atom": 6.31, "band_gap_eV": 0.0, "states_at_fermi_level_per_eV_per_atom": 0.28, "unenhanced_sommerfeld_coefficient_mJ_per_K2_per_mol_of_atoms": 0.65, "density_g_per_cm3": 10.28, "volume_Å3_per_atom": 15.14, "magnetic_order": "antiferromagnetic", "kind_of_order_is_decided_in_this_method": false, "net_moment_μB_per_formula_unit": 0.0, "formation_energy_with_spin_orbit_eV_per_atom": -1.775, "band_gap_with_spin_orbit_eV": 0.0, "states_at_fermi_level_with_spin_orbit_per_eV_per_atom": 0.3, "dimensions_of_bonding": 3, "is_polar": false, "nearest_neighbours_Å": {"U–N": 2.33, "Gd–N": 2.47}, "neighbours": {"Gd": "6 N (2 at 2.47, 3 at 2.49 and 1 at 2.60 Å), 9 Gd at 3.48 to 3.52 Å and 3 U at 3.50 Å [GdN₆ octahedron, angles 83 to 93°]", "U": "6 N (4 at 2.33 and 2 at 2.48 Å) and 12 Gd at 3.50 Å [UN₆ octahedron]", "N1": "4 Gd at 2.47 Å and 2 U at 2.48 Å", "N2": "1 U at 2.33 Å and 5 Gd (1 at 2.47, 3 at 2.49 and 1 at 2.60 Å)"}, "lowest_mixture_of_other_formulas": [{"formula": "Gd5UN6", "space_group": "C2/m", "share_of_atoms": 0.96, "formation_energy_eV_per_atom": -1.778, "structure_is_by_analogy": true}, {"formula": "UN", "space_group": "R-3m", "share_of_atoms": 0.04, "formation_energy_eV_per_atom": -1.516, "structure_is_from": "the Materials Project"}], "energy_above_that_mixture_meV_per_atom": 6}, "notes_on_the_results": {"notes": ["Through its 6 N, Gd shares edges with 9 Gd and 3 U, and corners with 5 Gd (Gd–N–Gd 173 to 180°) and 1 U. Through its 6 N, U shares edges with 12 Gd, and corners with 4 Gd and 2 U (U–N–U 180°).", "The formation energy is relative to ferromagnetic hcp Gd, α-U and N₂ molecules.", "The relaxed crystal is itself among the listed phases, one built by analogy with a form of Pr₄UN₅.", "The magnetic order is undecided, since the lowest states are too close to rank with confidence.", "Its electrons could fill whole bands, but these overlap the next by at least 0.91 eV. DFT can miss strong correlation in the 5f bands of uranium, so the real states at the Fermi level may be quite different."]}, "run_times": {"relaxation_and_ground_state": ["The learned potential PET-OMat, first guess at the structure, which DFT may not use (10 atoms): 13 s on 4 vCPUs (AMD EPYC).", "r²SCAN single point, 3 runs (10 atoms, spin-polarised): from 12 s (81 k-points) to 29 s (256 k-points, light settings) on 4 vCPUs (Intel Xeon), summing to 63 s.", "r²SCAN single point, 13 runs (spin-polarised): from 7 s to 35 s (both of those: 20 atoms, 128 k-points, light settings) on 16 vCPUs, summing to 4.2 min.", "r²SCAN relaxation, 3 runs (spin-polarised): from 94 s (10 atoms, 256 k-points, 6 steps) to 8.0 min (20 atoms, 128 k-points, 7 steps) on 16 vCPUs (Intel Xeon), summing to 11 min.", "r²SCAN single point, 2 runs (spin-polarised): 30 s (20 atoms, 128 k-points, light settings) and 67 s (10 atoms, 640 k-points) on 16 vCPUs (Intel Xeon).", "r²SCAN single point with band energies (20 atoms, 320 k-points, bands at 201 k-points, spin-polarised): 2.5 min on 16 vCPUs (Intel Xeon).", "r²SCAN single point with density of states (20 atoms, 72 k-points, 576-point k-mesh for the density of states, spin-polarised): 50 s on 16 vCPUs (Intel Xeon).", "r²SCAN+SOC single point with density of states (20 atoms, 72 k-points, 576-point k-mesh for the density of states): 5.8 min on 16 vCPUs (Intel Xeon).", "Together these used 7.1 vCPU-hours."]}}